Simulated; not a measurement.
{"formula": "TiP2S8", "space_group": "P-4n2", "property": "band gap under pressure", "method": {"name": "r²SCAN+rVV10, from cells of slightly less and more volume with the shape and atoms relaxed, at 0 K", "program": "dft", "known_error": "In our tests of r²SCAN on nine mostly stiff crystals without moments, the gap's dE/d ln V was on average 1.0 eV from the measured one and its dE/dP 7 meV per GPa, though a soft crystal's error per GPa can be many times that."}, "notes": ["The remaining notes are on the crystal's structure and ground state.", "The gap in r²SCAN+rVV10 is typically 20 to 30% too narrow, by our tests."], "structure": {"cell": {"a": 12.166, "c": 7.138}, "sites": [["Ti", "4f", 0.0921, 0.4079, 0.25], ["P", "8i", 0.0735, 0.1726, 0.0767], ["S", "8i", 0.0089, 0.7779, 0.3008], ["S", "8i", 0.0217, 0.8548, 0.834], ["S", "8i", 0.0578, 0.5599, 0.4803], ["S", "8i", 0.1835, 0.2861, 0.003]], "relaxed_in": "r²SCAN+rVV10", "starting_structure": "a guess, made by putting other elements into another crystal's structure, and relaxing or resizing it with learned potentials"}, "values": {"gap_slope_with_pressure_meV_per_GPa": -126, "gap_slope_with_log_volume_eV": 1.95, "least_direct_gap_slope_with_log_volume_eV": 1.95, "hydrostatic_bulk_modulus_GPa": 15.4}, "ground_state": {"method": "r²SCAN+rVV10", "program": "dft", "energy_above_hull_meV_per_atom": 0, "band_gap_eV": 1.16, "magnetic_order": "none"}, "notes_on_the_results": {"notes": ["With 2% less and more volume (steps of 0.02 in ln V), and the shape and atoms relaxed, the pressure changes by +0.34 and −0.28 GPa, which is a bulk modulus of 15.4 GPa. Each 1% of volume changes a by 0.14% and c by 0.73%.", "The r²SCAN+rVV10 gap changes by −42 meV when squeezed and by +36 meV when stretched, so dE/d ln V is 1.95 eV and dE/dP is −126.3 meV per GPa.", "The gap stays direct, so the least direct gap has nearly the same slope."]}, "run_times": {"this_property": ["r²SCAN+rVV10 relaxation in a fixed cell, 7 runs (44 atoms, 54 k-points): from 40 s (5 steps) to 99 s (6 steps) on 16 vCPUs (AMD EPYC), summing to 7.5 min.", "r²SCAN+rVV10 single point with band energies, 3 runs (44 atoms, 8 k-points, bands at 7 k-points): 11 to 15 s each on 16 vCPUs (AMD EPYC), summing to 40 s.", "Together these used 2.2 vCPU-hours."]}}